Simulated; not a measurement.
{"formula": "Ra2LuAmO6", "space_group": "Fm-3m", "property": "altermagnetism and spin splitting", "method": {"name": "r²SCAN", "program": "dft", "known_error": "Its classing of a given order agreed with a second analysis for all 137 antiferromagnets in our tests, so it is as sure as the calculated order and structure."}, "notes": ["In the calculated order, spins are opposed in half of the Am–Am pairs at 6.14 Å and in all at 8.68 Å. The real crystal's pattern can be another.", "The values leave out spin–orbit coupling.", "The remaining notes are on the crystal's structure and ground state.", "Nearly all the compounds of Am and Ra from which the hull is built are copies of like elements' compounds, so a missing competing phase is likelier than usual.", "A partly filled 5f shell has several states in r²SCAN, and a calculation can end in one that is up to 0.1 eV per atom above the lowest, with another gap and another ranking of the magnetic orders. In our tests against measurement, r²SCAN bound trivalent americium too weakly, by about 0.8 eV for each Am atom, and tetravalent by 0.4. So it can make americium divalent where it really isn't.", "The moments on americium are the spins alone, without the orbital moment, which opposes the spin and is usually as large or larger. The real moments on americium, and their order, may be quite different, or they may vanish.", "r²SCAN puts the filled 5f levels of americium too high and the empty ones too low, so the real gap may be much wider than r²SCAN's, as it was by 1.5 to 2 eV in our tests of three dioxides.", "With spin–orbit coupling a gap in r²SCAN is usually too narrow, so it needn't be nearer the real one than the gap without.", "r²SCAN can choose the wrong magnetic order, or give one to a crystal that really has none."], "structure": {"cell": {"a": 8.679}, "sites": [["Ra", "8c", 0.25, 0.25, 0.25], ["Lu", "4a", 0, 0, 0], ["Am", "4b", 0.5, 0.5, 0.5], ["O", "24e", 0.2539, 0, 0]], "relaxed_in": "r²SCAN", "starting_structure": "a guess, made by putting other elements into another crystal's structure, with its cell estimated from like compounds, by learned potentials and a fit to DFT's volumes"}, "values": {"is_altermagnet": false, "largest_spin_moment_within_a_sphere_μB": 3.99}, "ground_state": {"method": "r²SCAN", "program": "dft", "energy_above_hull_meV_per_atom": 0, "magnetic_order": "antiferromagnetic"}, "notes_on_the_results": {"notes": ["It isn't an altermagnet, since a translation takes one spin's atoms to the other's, which makes the two spins' bands the same at every k-point. None of the orders that were searched is one."]}}